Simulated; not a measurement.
{"formula": "CsK2AgO2", "space_group": "I4/mmm", "property": "orbital make-up of the electronic states", "method": {"name": "r²SCAN+rVV10, with Löwdin's projections of the states", "program": "our DFT code", "known_error": "In our tests on 61 crystals, our DFT code and VASP agreed within 0.05 eV on a centre and 1 point on a share nine times in ten, but another choice of orbitals often changes a share by 10 to 60% of itself, and typically moves a centre by 0.1 eV, or by 0.3 for an early metal's d and 0.7 for a metal's p."}, "notes": ["Our DFT code projects the states on free atoms' orbitals, made orthogonal by Löwdin's method, and our own script averages over energy, so counts and shares are approximate.", "A shell's centre is the mean energy of the middle 80% of its filled states, over all its element's atoms, and its marks are the means around their 10% and 90% points. Its count includes its share of the bonds, so a formally empty shell has one too.", "What a shell has below the lowest energy that is counted, as in the 2s bands of N, O and F, is left out, so its count can be short.", "Energies are from the valence-band top, and states are counted down to −12 eV, or −17 for Cs 5p and K 3p. A shell may have gaps between its marks, so its centre is a mean and needn't be a level. Weight in a distant band can pull a mark far out, and the centre too.", "The shares of the highest filled and the lowest empty state are means over any states that are degenerate with them. Those within 0.3 eV can differ, since a flatter band nearby can outweigh that state.", "The empty d shell of Cs isn't projected on, so the other atoms' shares take in part of that weight.", "These states are calculated without spin–orbit coupling, which would split Cs 5p.", "The remaining notes are on the crystal's structure and ground state.", "r²SCAN+rVV10 puts Cu's and Ag's filled d levels too high, so such a compound's gap is typically 0.8 to 1.5 eV too narrow, and can close."], "caution": "Some of these results are doubtful; see the notes after them.", "structure": {"cell": {"a": 5.315, "c": 9.835}, "sites": [["Cs", "2a", 0, 0, 0], ["K", "4d", 0, 0.5, 0.25], ["Ag", "2b", 0, 0, 0.5], ["O", "4e", 0, 0, 0.2965]], "relaxed_in": "r²SCAN+rVV10", "starting_structure": "a calculated one, made by putting other elements into a structure from the Materials Project or the Crystallography Open Database and relaxing it with the learned potential PET-OMat"}, "values": {"filled_shells": {"Cs 5p": {"electrons_per_atom": 5.9, "centre_eV": -9.37, "lower_mark_eV": -9.5, "upper_mark_eV": -9.1}, "K 3p": {"electrons_per_atom": 6.0, "centre_eV": -13.18, "lower_mark_eV": -13.5, "upper_mark_eV": -12.9}, "Ag 4d": {"electrons_per_atom": 9.6, "centre_eV": -3.82, "lower_mark_eV": -4.4, "upper_mark_eV": -2.1}, "O 2p": {"electrons_per_atom": 5.2, "centre_eV": -1.32, "lower_mark_eV": -3.7, "upper_mark_eV": -0.2}}, "shares_within_0.3_eV_of_the_valence_band_top_percent": {"O 2p": 80, "Ag 4d": 16, "the rest": 4}, "shares_within_0.3_eV_of_the_conduction_band_bottom_percent": {"O 2p": 11, "Ag 4d": 1, "the rest": 88}, "shares_of_the_highest_filled_state_percent": {"O 2p": 83, "Ag 4d": 15, "the rest": 2}, "shares_of_the_lowest_empty_state_percent": {"O 2p": 11, "the rest": 89}}, "ground_state": {"method": "r²SCAN+rVV10", "program": "our DFT code", "energy_above_hull_meV_per_atom": 15, "magnetic_order": "none"}, "notes_on_the_results": {"notes": ["The highest energy at which Cs 5p holds most of the states is −9.04 eV, and the next band begins 4.25 eV above that. The highest energy at which K 3p holds most of the states is −12.89 eV, and the next band begins 3.30 eV above that.", "The rest of the states lies in shells that aren't named, such as most elements' outer s, or in no orbital, as between the atoms. At the conduction-band bottom it is so large that the named shells are a poor description. Most metals' empty p shells aren't projected on, so their neighbours' counts and shares take in part of that weight.", "The remaining notes are on the crystal's structure and ground state.", "The crystal's relaxation began in space group I4mm with 6 atoms in the primitive cell, and ended within 0.03 Å of the higher symmetry of space group I4/mmm.", "The crystal lies 15 meV per atom above another structure of this formula, one built by analogy with a form of CsK₂AuO₂, in space group Pnma."]}, "run_times": {"this_property": ["Our DFT code, r²SCAN+rVV10 single point with density of states (6 atoms, 6×6×6 k-mesh, 12×12×12 k-mesh for the density of states): 7 s on 16 vCPUs (AMD EPYC)."]}}